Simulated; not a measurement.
{"property": "core-level binding energies and their shifts (XPS)", "surface": "hydroxylated α-Al₂O₃(0001), with 15.3 bridging OH per nm²", "species": "In(NMe2)3 (tris(dimethylamido)indium), adsorbed whole. Its In is bonded to 1 O of the surface. It accepts 3 hydrogen bonds.", "structure_from": "r²SCAN+rVV10 in our DFT code relaxed it, after a search with a learned potential. It's the lowest structure found in which the adsorbate stays whole, and its reactions, which may lead lower, weren't searched for. In that functional it lies at -2.33 eV from the clean slab and the free adsorbate.", "series": ["Core levels after adsorption of compounds of In on hydroxylated α-Al₂O₃(0001), with 15.3 bridging OH per nm², changing the ligands", "Core levels after adsorption of the compounds M(NMe2)3 on hydroxylated α-Al₂O₃(0001), with 15.3 bridging OH per nm², changing the central atom M", "Core levels after adsorption of In(NMe2)3 on hydroxylated crystalline oxides, changing the oxide", "Core levels after adsorption of In(NMe2)3 on the metals, nitrides and oxides that meet in selective deposition, changing the surface"], "slab": "The slab was cut from the bulk crystal, with 4 Al–O₃–Al layers, of which the lowest is held. Each outer Al was replaced by three H. Its back is bare and relaxed. Here its cell has 49 Al, 84 O, 39 H, In, 6 C and 3 N in all, on 1.37 nm², which makes 0.73 of the added species per nm².", "definition": "A binding energy is the energy that takes one electron out of that atom's core shell, with the other electrons relaxed and the nuclei held, as in the main line of an X-ray photoelectron spectrum (XPS). It counts from the clean face's vacuum level, with the substrate's own lines held where they are on the clean face, as spectra are aligned in practice. A measured spectrum counts from the sample's Fermi level, and so lies several eV lower, so it's the distances between the lines here, the substrate's included, that compare with one. A shift is this line less the other, so that a positive one is a higher binding energy. Its initial-state part is the change in the depth of the shell's Kohn–Sham level without a hole, and its final-state part is the rest, which is negative where the hole is better screened. Satellites, multiplets and vibrations are left out.", "method": "Plane-wave PAW DFT in VASP 6.6.1, in r²SCAN, HSE06 and PBEsol, all on that one structure, with a cutoff of 450 eV, real-space projectors, Gaussian smearing of 0.05 eV, the Γ point, and the Coulomb kernel cut off across the vacuum. The PAW files are Al_GW, O, H, In_d, C and N_GW. Each energy is the difference of two self-consistent total energies, with and without the hole (ΔSCF). The hole is spherical and has no spin, and the rest of the core is frozen. The runs have no spin. The electron leaves the slab. Our own classical correction turns the thin slab, with a hole in every cell, into a thick solid with one hole. It treats the hole as a charge in a layered dielectric (after Komsa and Pasquarello, Phys. Rev. Lett. 110, 095505, 2013), whose permittivity is the slab's own answer to a field in r²SCAN. With a hole the bands' fillings are held, with few or no empty bands, so VASP's warnings of too few bands and of their order are expected. The energy is minimised until a step gains under 3 meV, or for at most 16 steps (twice, if those still gain over 30), in PBEsol from the ground state's orbitals, and then in each other functional from the last one's. That aims at the state which grows out of the ground state, though where the hole pulls an empty level down, electrons can drift into it. Charges are Bader's, from critic2, and count the hole's own. They're only a rough guide to a shift, since a hole makes its atom's basin swell, and the border between two atoms of one element moves easily. So a species' gain of Bader electrons overstates what the hole draws from the slab, most of all where its atom is bonded to the surface. A bond here is a distance within about 0.4 Å of the sum of two covalent radii.", "scale": "The calculation gives only differences, so each functional is made to match one measured line of each element, which no shift depends on: In 3d5/2 at 443.9 eV from the Fermi level in indium (as given by the X-Ray Data Booklet), with HSE06 made to match r²SCAN on InMe3 gas instead; N 1s at 405.52 eV in NH3 gas (as given by Jana and Herbert, 2023); C 1s at 290.84 eV in CH4 gas (as given by Wang and Chong, 2025); O 1s at 539.9 eV in H2O gas (as given by Ozaki et al., 2016); Al 2p3/2 at 72.7 eV from the Fermi level in aluminium (as given by Preobrajenski et al., 2021), with HSE06 made to match r²SCAN on AlCl3 gas instead. ", "known_errors": "Our lab check was on OH, water and small molecules on oxides, half of them on TiO₂. r²SCAN missed 14 measured shifts between two lines of one element in one sample by 0.30 eV on average, or 11% of their mean size (HSE06 by 0.31 eV and PBEsol by 0.29 eV), and by 1.1 at most, and had the right sign in 14 of the 14 of 0.2 eV or more. It missed 4 distances between lines of unlike elements by 0.34 eV on average, or 0.16% (HSE06 by 0.26 eV and PBEsol by 0.53 eV), and by 0.5 at most. That met our own marks. It had no case like this one, with such a species on this sort of substrate, so these values' errors may be larger. The scale of In and Al is set in a metallic crystal, and carries over to other materials less well. On such scales r²SCAN's binding energies of gases were off from measurements by -0.1 to +0.1 eV for Sn, -1.2 to -0.3 eV for Ti, -1.1 to -0.3 eV for Cr, +0.3 to +0.4 eV for Fe and +0.2 to +0.9 eV for Co (at most 0.3%), and no other element was tested. A distance between such a line and another element's has that error too, and shifts between like compounds should be surer. On the molecules by which we chose the PAW files, r²SCAN's shifts differed on average from those of all-electron PySCF, whose whole core relaxes, by 0.04 eV for In (2%; 3 molecules; 0.08 eV in the final-state part alone), 0.04 eV for N (1%; 8 molecules; 0.02 eV in the final-state part alone), 0.05 eV for C (1%; 10 molecules; 0.03 eV in the final-state part alone), 0.03 eV for O (2%; 8 molecules; 0.05 eV in the final-state part alone) and 0.15 eV for Al (6%; 6 molecules; 0.09 eV in the final-state part alone). In tests on a few insulators and semiconductors, a line moved by 0.03 eV on average and 0.16 at most with the holes twice as far apart, at the same coverage (21 holes, in PBEsol); by 0.03 eV on average and 0.10 at most with a thicker slab (9 holes, in PBEsol); by 0.01 eV on average and 0.08 at most with a finer k-mesh (15 holes, in PBEsol); by 0.03 eV on average and 0.13 at most with a cutoff of 600 eV and exact projectors (9 holes, in r²SCAN). Between our thin slabs of one compound, the distance of the substrate's own lines from each other varies by up to about 0.4 eV (0.7 in SrTiO₃). No shift of a surface species from a free molecule was checked against measurements, and such a one also has the error of the face's vacuum level. The lines are for this coverage, and include the field of the species in the other cells. In three PBEsol tests outside metals, a quarter of the coverage moved a line by 0.14 to 0.37 eV, or 14 to 27% of the species' change to the vacuum level. A line also depends on its structure: bonds 0.02 Å shorter moved one molecule's Hf 4f by 0.22 eV.", "substrate": {"about": "Its own lines are of a hole on one atom near the clean slab's middle, which is only 4 Å under its outermost atoms, moved by their initial-state shifts to the mean of that element's atoms there.", "binding_energy_eV": {"Al 2p3/2": {"r²SCAN": 77.52, "HSE06": 77.42, "PBEsol": 77.28}, "O 1s": {"r²SCAN": 534.24, "HSE06": 534.16, "PBEsol": 534.34}}, "standard_deviation_of_those_atoms'_levels_in_r²SCAN_eV": {"Al": 0.13, "O": 0.04}, "electronic_permittivity_in_the_slab's_middle_in_r²SCAN": 3.1, "change_of_the_vacuum_level_from_the_clean_face's_in_r²SCAN_eV": 0.06}, "lines": [{"line": "In 3d5/2", "atom": "In1", "which_is": "In in In(NMe2)3, bonded to 3 N, and to O of the surface", "atoms_like_it_with_itself": 1, "bond_lengths_ang": {"N": [2.11, 2.12, 2.14], "surface O": [2.2]}, "height_over_the_clean_face's_outermost_heavy_atom_ang": 2.2, "binding_energy_eV": {"r²SCAN": 449.1, "HSE06": 449.16, "PBEsol": 449.02}, "shifts": [{"from": "free In(NMe2)3's In bonded to 3 N", "eV": {"r²SCAN": -1.0, "HSE06": -1.06, "PBEsol": -1.04}, "initial-state_part_in_r²SCAN_eV": -0.28, "final-state_part_in_r²SCAN_eV": -0.72}], "in_r²SCAN": {"bader_charge_without_and_with_the_hole_e": [1.66, 2.03], "species'_gain_of_bader_electrons_with_the_hole": 0.17, "correction_for_the_hole's_images_already_included_eV": 2.51}}, {"line": "N 1s", "atom": "N2", "which_is": "N in In(NMe2)3, bonded to 2 C and In", "atoms_like_it_with_itself": 3, "bond_lengths_ang": {"C": [1.45, 1.45], "In": [2.11]}, "hydrogen_bonds": ["accepted from O, 1.69 Å from the H"], "height_over_the_clean_face's_outermost_heavy_atom_ang": 2.5, "binding_energy_eV": {"r²SCAN": 402.29, "HSE06": 402.34, "PBEsol": 402.48}, "shifts": [{"from": "free In(NMe2)3's N bonded to 2 C and In", "eV": {"r²SCAN": -0.93, "HSE06": -0.93, "PBEsol": -0.93}, "initial-state_part_in_r²SCAN_eV": -0.26, "final-state_part_in_r²SCAN_eV": -0.67}], "in_r²SCAN": {"bader_charge_without_and_with_the_hole_e": [-1.23, -1.18], "species'_gain_of_bader_electrons_with_the_hole": 0.15, "range_of_the_like_atoms'_initial-state_shifts_from_this_one_eV": [-0.06, 0.14], "correction_for_the_hole's_images_already_included_eV": 2.54}}, {"line": "C 1s", "atom": "C3", "which_is": "C in In(NMe2)3, bonded to 3 H and N", "atoms_like_it_with_itself": 6, "bond_lengths_ang": {"H": [1.09, 1.1, 1.1], "N": [1.45]}, "height_over_the_clean_face's_outermost_heavy_atom_ang": 3.0, "binding_energy_eV": {"r²SCAN": 289.96, "HSE06": 289.98, "PBEsol": 289.93}, "shifts": [{"from": "free In(NMe2)3's C bonded to 3 H and N", "eV": {"r²SCAN": -0.99, "HSE06": -0.98, "PBEsol": -1.01}, "initial-state_part_in_r²SCAN_eV": -0.2, "final-state_part_in_r²SCAN_eV": -0.79}], "in_r²SCAN": {"bader_charge_without_and_with_the_hole_e": [0.37, -0.77], "species'_gain_of_bader_electrons_with_the_hole": 0.1, "range_of_the_like_atoms'_initial-state_shifts_from_this_one_eV": [-0.08, 0.13], "correction_for_the_hole's_images_already_included_eV": 2.59}}, {"line": "O 1s", "atom": "O4", "which_is": "surface O bonded to H and 2 Al, and to In of the species", "atoms_like_it_with_itself": 1, "bond_lengths_ang": {"H": [0.99], "Al": [1.9, 2.02], "species In": [2.2]}, "hydrogen_bonds": ["donated to O, 1.78 Å from the H"], "height_over_the_clean_face's_outermost_heavy_atom_ang": 0.0, "binding_energy_eV": {"r²SCAN": 536.11, "HSE06": 536.05, "PBEsol": 536.08}, "shifts": [{"from": "the substrate's own line", "eV": {"r²SCAN": 1.87, "HSE06": 1.9, "PBEsol": 1.74}, "initial-state_part_in_r²SCAN_eV": 1.66, "final-state_part_in_r²SCAN_eV": 0.21}], "in_r²SCAN": {"bader_charge_without_and_with_the_hole_e": [-1.46, null], "correction_for_the_hole's_images_already_included_eV": 2.32}}], "agreement_of_the_functionals": {"shifts_whose_sign_they_agree_on": 4, "shifts_whose_sign_they_disagree_on": 0, "their_mean_span": "0.06 eV, or 5% of the shifts' mean size"}, "clean_face's_top_atoms'_binding_energies_in_r²SCAN_eV": ["O bonded to H and 2 Al, 0.0 Å deep: 535.89", "O bonded to 4 Al, 2.2 Å deep: 534.48"], "structure": {"about": "In Å, with z along the outward normal. The atoms with lines are numbered, and the rest of the species and the slab's nearest atoms follow.", "cell_ang": [[12.576, 0.0, 0.0], [-6.288, 10.891, 0.0], [0.0, 0.0, 21.0]], "atoms": ["In1 0.00 0.00 0.00", "N2 0.69 1.96 0.32", "C3 -0.23 2.96 0.83", "O4 -0.15 0.03 -2.19", "C 0.86 -2.85 0.91", "N 1.35 -1.63 0.29", "C 2.67 -1.29 0.81", "H 1.62 -3.64 0.81", "H 0.63 -2.75 1.98", "H -0.04 -3.19 0.40", "H 3.09 -0.45 0.25", "H 3.35 -2.15 0.69", "H 2.67 -1.03 1.88", "C 2.02 2.18 0.85", "H 2.31 3.23 0.70", "H 2.12 1.98 1.93", "H 2.75 1.56 0.32", "H 0.17 3.96 0.65", "H -0.42 2.88 1.91", "H -1.19 2.89 0.31", "C -2.90 0.63 0.78", "N -2.05 -0.46 0.34", "C -2.41 -1.70 1.01", "H -3.96 0.34 0.66", "H -2.77 0.90 1.84", "H -2.73 1.51 0.16", "H -2.18 -1.72 2.09", "H -3.50 -1.84 0.93", "H -1.94 -2.55 0.53", "H 0.29 -0.82 -2.41", "H 1.59 -2.05 -1.29", "H 0.79 2.31 -1.33", "H -2.55 -0.69 -1.30", "Al -1.73 0.49 -3.14", "Al 1.02 1.08 -3.47", "H 4.46 -1.30 -1.36", "H 0.91 -4.39 -1.36", "H -0.39 -2.28 -2.13", "H -4.50 1.86 -1.36", "H 3.56 3.35 -1.36", "H -3.62 -2.74 -1.36", "H -0.91 4.98 -1.36", "O -2.07 2.02 -2.21", "O 2.36 0.48 -2.22", "H 3.09 1.12 -2.17", "H -1.31 2.62 -2.25", "O 0.71 2.51 -2.31", "O -0.59 1.45 -4.38", "O 1.53 -2.09 -2.30", "O -1.41 -0.95 -4.36", "O -2.83 -0.62 -2.26", "O 1.39 -0.54 -4.38", "O -1.25 -2.72 -2.16"]}, "run_times": ["the ground state of a slab in VASP, in PBEsol and then r²SCAN and then HSE06, with its answer to a field (182 atoms): 2,033 s on 16 vCPUs (Intel Xeon).", "a core hole of a slab in VASP, in PBEsol and then r²SCAN and then HSE06, 4 runs (182 atoms): 992 to 1,167 s each on 16 vCPUs (AMD EPYC, Intel Xeon)."]}